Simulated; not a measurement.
{"formula": "YPt", "space_group": "Pnma", "property": "relaxed structure and ground state", "method": {"name": "r²SCANh", "program": "dft", "in_general": "The crystal is relaxed with density functional theory in a plane-wave PAW code, using r²SCANh, a hybrid of r²SCAN with a tenth of exact exchange, with spin. DFT starts from a learned potential's guess (PET-MAD or PET-OMat) where that lies near the starting structure, and from the starting structure too where the guess goes far. A few collinear magnetic orders are tried wherever a moment survives, and the relaxation keeps the starting symmetry unless such an order lowers it. All this is at 0 K, for perfectly ordered crystals, without zero-point energy, spin–orbit coupling, a Hubbard U or long-range dispersion forces. Here r²SCAN relaxes each crystal first and searches its magnetic orders. r²SCANh then relaxes it again on a coarser k-mesh, and its energy is corrected to the usual mesh by the change that r²SCAN shows between the two. That leaves an error of about 2 meV per atom in an insulator, and up to 20 in a metal. Where both functionals give a crystal no moments and a gap of over 0.15 eV, and r²SCAN shows that the coarser mesh displaces its structure, that is corrected in the same way."}, "notes": ["r²SCANh began from r²SCAN's result, and ran on a coarser k-mesh. Its energy is corrected to the usual mesh by the change that r²SCAN shows between the two, which in a metal leaves it uncertain by 5 to 20 meV per atom."], "structure": {"cell": {"a": 7.044, "b": 4.494, "c": 5.56}, "sites": [["Y", "4c", 0.1819, 0.25, 0.1398], ["Pt", "4c", 0.0429, 0.25, 0.6526]], "relaxed_in": "r²SCANh", "starting_structure": "a calculated one from the Materials Project", "before_relaxation": {"space_group": "Pnma", "cell": {"a": 7.046, "b": 4.514, "c": 5.552}, "sites": [["Y", "4c", 0.182, 0.25, 0.1396], ["Pt", "4c", 0.0428, 0.25, 0.6529]]}}, "values": {"volume_Å3_per_atom": 22.0, "density_g_per_cm3": 10.72, "formation_energy_eV_per_atom": -1.389, "band_gap_eV": 0.0, "magnetic_order": "none"}, "notes_on_the_results": {"notes": ["Relaxed YPt: space group Pnma, 8 atoms in the primitive cell, 22.00 Å³ per atom, 10.72 g/cm³", "Neighbours: Y has 7 Pt at 2.88 to 3.02 Å. Pt has 2 Pt at 2.88 Å and 7 Y at 2.88 to 3.02 Å. The shortest Y–Y distance is 3.70 Å.", "Formation energy: −1.389 eV per atom, from hcp Y (space group P6_3/mmc, ferromagnetic in the lowest state that our search found in r²SCANh, unlike the real metal; the moments lower it by about 75 meV per atom) and fcc Pt (space group Fm-3m, ferromagnetic in the lowest state that our search found in r²SCANh, unlike the real metal).", "Magnetism: no moments. No lower state with moments came from a search in r²SCAN, or from a start with high spins in r²SCANh.", "r²SCAN had relaxed the crystal to 22.06 Å³ per atom.", "Band gap (r²SCANh): none, so it is a metal."]}, "run_times": {"this_calculation": ["r²SCAN single point, 9 runs: from 5 s (8 atoms, 192 k-points, light settings) to 44 s (16 atoms, 96 k-points, spin-polarised, light settings) on 4 vCPUs, summing to 2.5 min.", "r²SCAN single point (8 atoms, 180 k-points, spin-polarised, light settings): 3 s on one H100 GPU.", "r²SCAN single point, 4 runs: from 6 s (8 atoms, 180 k-points, spin-polarised, light settings) to 17 s (16 atoms, 96 k-points, spin-polarised, light settings) on 16 vCPUs, summing to 39 s.", "r²SCAN relaxation (8 atoms, 224 k-points, 5 steps): 16 s on 4 vCPUs (Intel Xeon 6975P-C).", "r²SCANh single point, 3 runs (8 atoms, 90 k-points): from 46 s to 2.5 min (spin-polarised) on 16 vCPUs, summing to 4.9 min.", "r²SCANh relaxation (8 atoms, 90 k-points, 4 steps): 3.3 min on 16 vCPUs (Intel Xeon).", "Together these used 2.6 vCPU-hours and 3 s of an H100."]}}